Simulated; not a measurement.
{"formula": "NbCoAuZn", "space_group": "P4mm", "property": "magnetocrystalline anisotropy and orbital moments", "method": {"name": "r²SCAN with spin–orbit coupling, in the projected form, by second variation, summed by tetrahedra", "program": "dft", "known_error": "On 20 ferromagnetic metals in our tests, given their measured structures and orders, it had the measured easy direction for 16 and the anisotropy constant within a factor of two for 10, but another order can reverse its sign. r²SCAN has no unique form for spins that can tilt. On 60 random magnets with small cells, in the DFT code but with smearing, older PAW data and coarser k-meshes, the spin–orbit part in its multicollinear form, which we trust less, differed from the projected form's by a median of 21%, and had the other sign for 6. In the projected form, second variation came within 10% of self-consistent runs for 56 of the 58 of those that had both."}, "notes": ["In the calculated order, spins are opposed in all of the Co–Co pairs at 2.89 Å and in none at 4.08 Å. The real crystal's pattern can be another.", "The anisotropy is for 0 K, and includes the dipolar energy. We haven't tested the orbital moments against measurements.", "The remaining notes are on the crystal's structure and ground state.", "r²SCAN puts the magnetic metals Cr, Fe and Co too low in energy beside many of their compounds, so one that has been made can seem unstable, most of all where that element is among its competing phases.", "r²SCAN can give a metal moments that are too large, or that the real one lacks, and can choose the wrong order."], "caution": "Some of these results are doubtful; see the notes after them.", "structure": {"cell": {"a": 2.886, "c": 7.124}, "sites": [["Nb", "1a", 0, 0, 0], ["Co", "1b", 0.5, 0.5, 0.2345], ["Au", "1b", 0.5, 0.5, 0.6984], ["Zn", "1a", 0, 0, 0.4369]], "relaxed_in": "r²SCAN", "starting_structure": "a calculated one from the Alexandria database"}, "values": {"anisotropy_constant_MJ_per_m3": -0.0027, "anisotropy_energy_meV_per_magnetic_atom": -0.001, "easy_plane_at_right_angles_to": "c", "direction_is_clear_of_the_k_point_error": false, "orbital_moments_μB": {"spins along c": {"Co": 0.061}, "spins along a": {"Co": 0.064}}}, "ground_state": {"method": "r²SCAN", "program": "dft", "energy_above_hull_meV_per_atom": 38, "magnetic_order": "antiferromagnetic"}, "notes_on_the_results": {"notes": ["Spin–orbit coupling is added to the collinear state by second variation. In r²SCAN the spin moments within atomic spheres are Co ±1.55 μB.", "The spins come out lying in the plane at right angles to c. Along c they cost 0.0010 meV per magnetic atom more, so K = −0.0027 MJ/m³, to within about 0.0220 from the k-points and how they are summed. K is too near its error, so which direction is easier isn't settled.", "In meV per magnetic atom, the energy along a less that along c is made of −0.0012 from spin–orbit coupling in second variation with smearing, −0.0101 from removing the smearing and +0.0103 from the dipolar fields between the atoms (without a sample's shape). Half the change in each element's spin–orbit energy is Nb +0.0163, Co +0.0293, Au −0.0604, Zn +0.0109. That splits what two elements cause together equally between them, and would add up to the first part if second order were exact. The shares leave out what removing the smearing adds, so they are at best a rough guide to which element causes the anisotropy.", "Orbital moments are means over a site's atoms, projected on orthogonalised (Löwdin) atomic orbitals, in second variation, and positive where parallel to the atom's spin.", "The elements' parts nearly cancel, so second variation may be far off a self-consistent result.", "The dipolar part is summed over the spin density of the run without spin–orbit coupling. It leaves out each atom's field on itself, taking an atom to be all the points that lie nearest to it. With touching spheres as the atoms, it would be +0.0091 meV per magnetic atom, in place of +0.0103.", "In its projected form, r²SCAN sees the spin density only along the direction that is being tested, so a tilt of the spins away from that direction has no exchange field.", "By the DFT code's own check, second variation's spin–orbit part may be off even in sign, through terms of higher order in the coupling or too coarse a k-mesh.", "The finest k-mesh has 3,888 points. The directions' energies are summed on it by tetrahedra, which have no smearing but converge more slowly with the k-mesh. The density, the spin and orbital moments and the elements' shares have a Gaussian smearing of 0.1 eV. The PAW data and the cutoff, of 561 eV, are the defaults of the DFT code."]}, "run_times": {"this_property": ["r²SCAN single point (8 atoms, 486 k-points, spin-polarised): 80 s on 4 vCPUs (Intel Xeon).", "NumPy and SciPy, dipolar sum over the spin density: 8 s on 4 vCPUs (Intel Xeon).", "r²SCAN single point with force-theorem magnetic anisotropy, continued from the converged state (8 atoms, 486 k-points, 3,888-point k-mesh for the non-self-consistent bands, spin-polarised): 11 min on 4 vCPUs (Intel Xeon).", "Together these used 51 vCPU-minutes."]}}